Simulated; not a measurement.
{"formula": "Ti0.733Ta0.267C", "space_group": "Fm-3m", "property": "random alloy", "of": {"alloy": "Ti1-xTaxC", "x": 0.267}, "method": {"name": "r²SCAN on a special quasirandom cell of 60 atoms, at 0 K and without the entropy of mixing", "program": "The DFT code, and icet 4.0 for the arrangement", "known_error": "We have no test on such alloys, and in our tests on six alloys of two metals, the mixing energy missed the measured or fitted one by 17 meV per atom on average, and by 48 in Cu–Au."}, "notes": ["Neither end member was found to have moments, and the cell was calculated without spin.", "The distances are means over each shared site's 6 nearest atoms.", "Our list of phases has no other structure of this formula, so none was compared."], "values": {"mixing_energy_meV_per_atom": -54.3, "interaction_parameter_eV_per_shared_site": -0.555, "formation_energy_eV_per_atom": -0.957, "density_g_per_cm3": 7.6, "volume_Å3_per_atom": 10.42, "volume_above_vegards_law_percent": 0.3, "mean_nearest_neighbour_distances_Å": {"Ti–C": 2.18, "Ta–C": 2.19}}, "structure": {"cell": {"a": 4.368}, "sites": [[{"Ti": 0.733, "Ta": 0.267}, "4a", 0, 0, 0], ["C", "4b", 0.5, 0.5, 0.5]], "relaxed_in": "r²SCAN", "starting_structure": "one between the relaxed TiC and TaC, both begun in the structure of TiC, which is a measured one from the Crystallography Open Database"}, "ground_state": {"method": "r²SCAN", "program": "dft", "energy_above_hull_meV_per_atom": 5}, "notes_on_the_results": {"notes": ["Among measured and predicted phases the hull is of Ti2TaC3 (Pnma) and Ti4TaC5 (I4/m), and lies 59 meV per atom below the end members in this structure, from which the mixing energy is taken.", "The mixing energy takes the end members on the cell's own k-points, and would be −54.1 meV per atom with them on their usual meshes. In our tests on small cells of metals, the k-points left errors of up to 4 meV per atom in the mixing energy.", "The structure is the supercell's average, in TiC's symmetry, and the atoms lie up to 0.04 Å from its sites. A learned potential took the relaxation's first steps, and DFT finished it.", "The formation energy is relative to bcc Ta, ω-Ti (lower in r²SCAN than its usual form) and graphite."]}, "run_times": {"this_property": ["r²SCAN single point, 10 runs (2 atoms): from 1 s (14×14×14 k-mesh, light settings) to 40 s (5,400 k-points) on 4 vCPUs, summing to 82 s.", "r²SCAN single point (60 atoms, 180 k-points): 7.7 min on 16 vCPUs (AMD EPYC).", "r²SCAN relaxation, 4 runs (2 atoms): from 4 s (16×16×16 k-mesh, 4 steps) to 9 s (21×21×21 k-mesh, 4 steps) on 4 vCPUs, summing to 22 s.", "r²SCAN relaxation (60 atoms, 80 k-points, 4 steps): 8.0 min on 16 vCPUs (AMD EPYC).", "r²SCAN single point with band energies, 2 runs (2 atoms, bands at 298 k-points): 2 s (13×13×13 k-mesh) and 2 s (2,000 k-points) on 4 vCPUs.", "The learned potential PET-MAD, first guess at the structure, which DFT may not use (2 atoms): 9 s on 4 vCPUs (Intel Xeon).", "The learned potential PET-MAD, relaxations of the shaken end members, with the choice of their supercell (60 atoms): 31 s on 4 vCPUs (AMD EPYC).", "icet and the learned potential PET-MAD, search for a special quasirandom structure, and its relaxation to start DFT from (60 atoms): 27 s on 4 vCPUs (AMD EPYC).", "Together these used 4.4 vCPU-hours.", "Its runs, timed or not, include those on its pure end members."]}}